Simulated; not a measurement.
{"material": "ScIn₃ on Ge(111)", "family": "metallic compounds on silicon and germanium", "design": {"semiconductor": "Ge", "face": "(111)", "contact": "ScIn3"}, "name": "ScIn₃ on Ge(111)", "semiconductor": "Ge", "semiconductor_face": "(111)", "contact": "ScIn3", "contact_structure": "relaxed from COD 1539387", "contact_space_group": "Pm-3m", "spin": "none, so any magnetic order is left out", "terminating_element": null, "segregated_element": null, "method": "Periodic cells of alternating semiconductor and contact, each with two interfaces and its own orientation of the contact, which takes the strain. The learned potential PET-MAD chose each cell's endings and arrangement. Our DFT code then relaxed all but the semiconductor's middle in r²SCAN (PAW, 480 eV). A barrier joins r²SCAN's Fermi level to the bulk's HSE06 band edges through the electrostatic potential in that middle, with spin–orbit coupling in the valence edge. It and the interface energy are means of the cell's two interfaces. The interface energy is against the bulk semiconductor and the strained contact, whose strain energy is the learned potential's, at the chemical potentials given, which are in the middle of any range that is left free, and against the pure element for any added atoms. That with no reservoir has each cell at the potentials that favour it least, of those that the two crystals allow. A relaxation has settled once its forces are under 0.12 eV/Å and the next step promises under 0.03 eV, or once they are under 0.35 eV/Å and two steps have gained under 0.03 eV.", "check_against_measurements": {"summary": "This method failed its comparison with measurements on such contacts. Against published barriers of 12 compound contacts on Si and Ge, half of them sputtered nitrides and most with one reading, it was 0.30 eV off (root mean square). The difference between two contacts was 0.36 eV off, which is worse than the 0.26 eV of predicting none, and had the right sign in only 7 of 18 pairs that differ by 0.2 eV or more. Three of the nitrides, including the worst miss, had an amorphous layer at the interface, which the calculation lacks, but it fails without them too. SiGe and interface energies are unchecked. So these values are this method's, and aren't known to be a real contact's.", "properties": {}}, "known_limit": "In the comparison with measurements, six of the seven contacts on Ge whose electron barriers were calculated under 0.35 eV measure 0.49 to 0.60 eV. So a low calculated electron barrier on Ge, or a high one for holes, is probably not a real contact's.", "notes": ["every interface is clean and at 0 K; the search lets the outer 3 to 4 Å of each crystal mix, which for a reactive metal can take up most or all of the contact, as that may be only 11 Å thick", "the search is short and can miss the lowest arrangement, and the barriers have no image lowering or band bending", "the k-mesh is shifted to leave out the zone's centre, so states at a band's very edge aren't sampled; a negative barrier means that the Fermi level lies in the band, and its size is rough", "VASP supplied the band edges' small steps from the k-mesh to the true extrema, and the spin–orbit shift"], "caution": "Some of these results are doubtful; see the notes after them.", "electron_barrier_eV": 0.6, "hole_barrier_eV": 0.05, "hse06_band_gap_eV": 0.65, "interface_energy_J_per_m2": 0.44, "interface_energy_with_no_reservoir_J_per_m2": 0.6, "values_are": "means over the cells", "cells_without_a_result": 0, "barrier_standard_error_eV": 0.1, "barrier_standard_error_is": "from the 0.14 eV by which such a contact's cells usually scatter", "chemical_potentials_against_the_elements_eV": {"Ge": 0.0, "Sc": -0.81, "In": -0.27}, "cells": [{"contact_face": "(111)", "contact_strains_percent": [-3.4, -3.4], "area_angstrom2": 97.6, "formula": "Ge114In51Sc20", "electron_barrier_eV": 0.61, "hole_barrier_eV": 0.05, "interface_energy_J_per_m2": 0.4, "k_mesh": [4, 4, 1], "largest_force_eV_per_angstrom": 0.062, "relaxation_settled": true, "thickest_mixed_layer_angstrom": 2.3, "contact_atoms": 71, "contact_atoms_over_3.6_angstrom_from_the_semiconductors": 42, "structure_from_the_learned_potential": {"lattice_angstrom": [[-2.007, 10.427, 0.0], [-8.027, -6.951, 0.0], [-4.273, 1.59, 42.804]], "species": ["In", "In", "In", "In", "In", "In", "In", "In", "Sc", "In", "Sc", "Sc", "Sc", "Sc", "Ge", "In", "Sc", "In", "In", "In", "In", "In", "In", "Sc", "Ge", "Ge", "Ge", "Ge", "Ge", "Ge", "Ge", "Ge", "Ge", "Ge", "Ge", "Ge", "Ge", "Ge", "Ge", "Ge", "Ge", "Ge", "Ge", "Ge", "Ge", "Ge", "Ge", "Ge", "Ge", "Ge", "Ge", "Ge", "Ge", "Ge", "Ge", "Ge", "Ge", "Ge", "Ge", "Ge", "Ge", "Ge", "Ge", "Ge", "Ge", "Ge", "Ge", "Ge", "Ge", "Ge", "Ge", "Ge", "Ge", "Ge", "Ge", "Ge", "Ge", "Ge", "Ge", "Ge", "Ge", "Ge", "Ge", "Ge", "Ge", "Ge", "Ge", "Ge", "Ge", "Ge", "Ge", "Ge", "Ge", "Ge", "Ge", "Ge", "Ge", "Ge", "Ge", "Ge", "Ge", "Ge", "Ge", "Ge", "Ge", "Ge", "Ge", "Ge", "Ge", "Ge", "Ge", "Ge", "Ge", "Ge", "Ge", "Ge", "Ge", "Ge", "Ge", "Ge", "Ge", "Ge", "Ge", "Ge", "Ge", "Ge", "Ge", "Ge", "Ge", "Ge", "Ge", "Ge", "Ge", "Ge", "Ge", "Ge", "Sc", "In", "In", "In", "In", "In", "In", "In", "Sc", "In", "Sc", "Sc", "Ge", "Sc", "Sc", "Sc", "In", "In", "In", "In", "In", "In", "In", "In", "In", "In", "In", "In", "Sc", "Sc", "Sc", "In", "In", "In", "In", "In", "In", "In", "In", "In", "Sc", "Sc", "Sc", "In", "In", "In", "In", "In", "In"], "cartesian_positions_angstrom": [[-7.342, -5.913, -17.33], [-3.335, -2.417, -17.301], [-1.341, 3.394, -17.312], [-5.332, -0.128, -17.269], [-2.337, 0.471, -17.294], [-8.343, -0.681, -17.238], [-3.326, 5.7, -17.26], [-6.33, 5.021, -17.128], [-4.33, 2.767, -17.37], [-7.284, 2.216, -16.971], [-6.328, -3.012, -17.21], [-2.34, 8.581, -17.191], [-0.968, 1.63, -14.779], [-5.121, 6.419, -14.716], [-5.006, -1.874, -14.683], [-3.147, 3.977, -14.647], [-6.93, 0.203, -14.552], [-6.017, -4.821, -14.594], [-4.063, 1.124, -14.596], [-8.12, -2.511, -14.609], [-8.956, 2.735, -14.552], [-2.074, -1.175, -14.496], [-2.031, 6.813, -14.469], [-5.981, 3.371, -13.883], [-8.036, -4.654, -12.15], [-5.98, -1.199, -12.118], [-5.997, 5.782, -12.087], [-3.987, 2.297, -11.983], [-7.968, 2.251, -11.973], [-2.04, 5.89, -11.888], [-1.998, -1.171, -11.828], [-6.028, -3.513, -11.194], [-1.97, 3.493, -11.162], [-9.986, 3.49, -11.104], [-7.967, -0.05, -11.083], [-4.04, -0.019, -11.063], [-5.989, 3.501, -11.038], [-4.064, 6.945, -11.0], [-6.028, -3.467, -8.692], [-1.991, 3.477, -8.668], [-10.013, 3.476, -8.63], [-8.008, -0.006, -8.614], [-4.005, -0.005, -8.606], [-6.019, 3.483, -8.575], [-4.029, 6.948, -8.562], [-1.991, 1.164, -7.8], [-8.021, -2.326, -7.797], [-8.035, 4.663, -7.792], [-1.998, 8.11, -7.791], [-4.038, -2.321, -7.783], [-3.987, 4.624, -7.782], [-6.008, 1.15, -7.78], [-8.027, -2.317, -5.325], [-2.007, 8.11, -5.325], [-6.02, 1.158, -5.325], [-8.027, 4.634, -5.325], [-2.007, 1.158, -5.325], [-4.013, 4.634, -5.325], [-4.013, -2.317, -5.325], [-6.02, -1.158, -4.506], [-8.027, 2.317, -4.506], [-4.013, 2.317, -4.506], [-6.02, 5.793, -4.506], [-8.027, -4.634, -4.506], [-2.007, 5.793, -4.506], [-2.007, -1.158, -4.506], [-6.02, -1.158, -2.048], [-8.027, 2.317, -2.048], [-4.013, 2.317, -2.048], [-6.02, 5.793, -2.048], [-8.027, -4.634, -2.048], [-2.007, 5.793, -2.048], [-2.007, -1.158, -2.048], [-4.013, 0.0, -1.229], [-6.02, 3.476, -1.229], [-2.007, 3.476, -1.229], [-4.013, 6.951, -1.229], [-6.02, -3.476, -1.229], [-8.027, 0.0, -1.229], [-2.007, 10.427, -1.229], [-4.013, 0.0, 1.229], [-6.02, 3.476, 1.229], [-2.007, 3.476, 1.229], [-4.013, 6.951, 1.229], [-6.02, -3.476, 1.229], [-8.027, 0.0, 1.229], [0.0, 0.0, 1.229], [-2.007, 1.158, 2.048], [-4.013, 4.634, 2.048], [-8.027, -2.317, 2.048], [-2.007, 8.11, 2.048], [-4.013, -2.317, 2.048], [-6.02, 1.158, 2.048], [-8.027, 4.634, 2.048], [-2.007, 1.158, 4.506], [-4.013, 4.634, 4.506], [-8.027, -2.317, 4.506], [-2.007, 8.11, 4.506], [-4.013, -2.317, 4.506], [-6.02, 1.158, 4.506], [-8.027, 4.634, 4.506], [-8.027, -4.634, 5.325], [-2.007, 5.793, 5.325], [-6.02, -1.158, 5.325], [-8.027, 2.317, 5.325], [-2.007, -1.158, 5.325], [-4.013, 2.317, 5.325], [-6.02, 5.793, 5.325], [-2.014, 5.797, 7.778], [-8.02, -4.646, 7.783], [-8.04, 2.336, 7.782], [-6.025, 5.798, 7.791], [-4.035, 2.283, 7.786], [-6.006, -1.163, 7.794], [-2.013, -1.138, 7.8], [-2.021, 3.46, 8.535], [-4.016, 6.97, 8.601], [-8.019, 0.012, 8.574], [-6.03, -3.477, 8.643], [-6.026, 3.474, 8.606], [-10.04, 3.479, 8.663], [-4.018, -0.016, 8.7], [-2.061, 3.517, 10.963], [-4.055, 6.942, 11.062], [-7.951, -0.033, 11.031], [-6.079, -3.506, 11.128], [-6.037, 3.455, 11.064], [-8.014, -6.888, 11.152], [-4.036, 0.002, 11.215], [-1.883, 8.014, 11.948], [-8.128, -2.314, 11.924], [-4.041, 4.629, 11.9], [-7.98, 4.628, 12.062], [-2.017, 1.362, 12.102], [-4.131, -2.427, 12.146], [-6.059, 1.183, 12.09], [-1.932, -1.138, 13.004], [-8.933, -2.116, 14.533], [-3.937, 4.338, 14.583], [-2.853, 7.201, 14.846], [-6.989, 3.936, 14.643], [-6.94, -4.309, 14.844], [-4.974, 1.531, 14.719], [-5.973, -1.392, 14.816], [-7.927, 0.91, 14.714], [-9.888, 3.229, 15.012], [-5.848, 6.978, 14.947], [-1.986, 1.851, 15.002], [-3.143, -0.703, 15.36], [-2.589, 5.504, 17.472], [-8.588, 4.381, 17.646], [-4.587, -0.239, 17.619], [-5.6, 4.963, 17.421], [-8.599, -3.723, 17.506], [-6.6, 2.072, 17.415], [-9.576, 1.442, 17.508], [-7.611, -0.847, 17.461], [-5.607, -3.138, 17.55], [-3.59, 2.655, 17.558], [-4.554, 7.839, 17.623], [-1.54, 0.305, 17.65], [-4.256, 6.096, 20.198], [-8.27, -5.451, 20.258], [-6.291, 0.329, 20.15], [-5.276, 3.221, 20.17], [-3.248, 9.006, 20.251], [-7.264, -2.572, 20.225], [-9.283, -0.278, 20.201], [-7.251, 5.549, 20.198], [-3.257, 0.913, 20.259], [-2.249, 3.794, 20.204], [-8.278, 2.631, 20.207], [-4.248, -1.984, 20.247], [-6.924, 3.797, 22.83], [-2.908, -0.827, 22.957], [-8.947, -2.015, 22.902], [-7.935, 0.898, 22.842], [-5.931, 6.705, 22.859], [-1.899, 2.04, 22.928], [-3.918, 4.371, 22.866], [-9.955, 3.207, 22.892], [-5.928, -1.403, 22.871], [-4.927, 1.473, 22.857], [-2.922, 7.258, 22.893], [-6.933, -4.297, 22.895]]}, "structure_relaxed_in_r2scan": {"lattice_angstrom": [[-2.007, 10.427, 0.0], [-8.027, -6.951, 0.0], [-4.302, 1.591, 42.853]], "species": ["In", "In", "In", "In", "In", "In", "In", "In", "Sc", "In", "Sc", "Sc", "Sc", "Sc", "Ge", "In", "Sc", "In", "In", "In", "In", "In", "In", "Sc", "Ge", "Ge", "Ge", "Ge", "Ge", "Ge", "Ge", "Ge", "Ge", "Ge", "Ge", "Ge", "Ge", "Ge", "Ge", "Ge", "Ge", "Ge", "Ge", "Ge", "Ge", "Ge", "Ge", "Ge", "Ge", "Ge", "Ge", "Ge", "Ge", "Ge", "Ge", "Ge", "Ge", "Ge", "Ge", "Ge", "Ge", "Ge", "Ge", "Ge", "Ge", "Ge", "Ge", "Ge", "Ge", "Ge", "Ge", "Ge", "Ge", "Ge", "Ge", "Ge", "Ge", "Ge", "Ge", "Ge", "Ge", "Ge", "Ge", "Ge", "Ge", "Ge", "Ge", "Ge", "Ge", "Ge", "Ge", "Ge", "Ge", "Ge", "Ge", "Ge", "Ge", "Ge", "Ge", "Ge", "Ge", "Ge", "Ge", "Ge", "Ge", "Ge", "Ge", "Ge", "Ge", "Ge", "Ge", "Ge", "Ge", "Ge", "Ge", "Ge", "Ge", "Ge", "Ge", "Ge", "Ge", "Ge", "Ge", "Ge", "Ge", "Ge", "Ge", "Ge", "Ge", "Ge", "Ge", "Ge", "Ge", "Ge", "Ge", "Ge", "Sc", "In", "In", "In", "In", "In", "In", "In", "Sc", "In", "Sc", "Sc", "Ge", "Sc", "Sc", "Sc", "In", "In", "In", "In", "In", "In", "In", "In", "In", "In", "In", "In", "Sc", "Sc", "Sc", "In", "In", "In", "In", "In", "In", "In", "In", "In", "Sc", "Sc", "Sc", "In", "In", "In", "In", "In", "In"], "cartesian_positions_angstrom": [[-7.33, -5.928, -17.35], [-3.349, -2.409, -17.31], [-1.341, 3.396, -17.319], [-5.332, -0.111, -17.281], [-2.32, 0.465, -17.296], [-8.349, -0.691, -17.255], [-3.339, 5.689, -17.246], [-6.317, 5.02, -17.142], [-4.313, 2.759, -17.39], [-7.279, 2.222, -16.973], [-6.336, -3.006, -17.183], [-2.342, 8.574, -17.177], [-0.955, 1.655, -14.806], [-5.144, 6.441, -14.728], [-5.002, -1.831, -14.613], [-3.162, 3.972, -14.591], [-6.96, 0.216, -14.59], [-6.023, -4.812, -14.6], [-4.071, 1.132, -14.57], [-8.14, -2.493, -14.553], [-8.986, 2.738, -14.52], [-2.076, -1.158, -14.461], [-2.074, 6.832, -14.459], [-5.989, 3.382, -13.845], [-8.058, -4.664, -12.131], [-5.992, -1.207, -12.084], [-6.002, 5.777, -12.075], [-4.007, 2.32, -11.944], [-7.971, 2.256, -11.946], [-2.039, 5.865, -11.87], [-2.006, -1.166, -11.791], [-6.038, -3.531, -11.173], [-1.979, 3.481, -11.12], [-9.987, 3.483, -11.076], [-7.981, -0.054, -11.071], [-4.046, -0.007, -11.059], [-5.998, 3.505, -11.002], [-4.065, 6.936, -10.998], [-6.026, -3.477, -8.678], [-1.998, 3.484, -8.638], [-10.018, 3.472, -8.612], [-8.01, -0.005, -8.597], [-4.008, -0.01, -8.601], [-6.027, 3.476, -8.545], [-4.029, 6.944, -8.557], [-1.995, 1.16, -7.801], [-8.016, -2.328, -7.797], [-8.039, 4.654, -7.787], [-2.0, 8.106, -7.79], [-4.036, -2.326, -7.783], [-3.993, 4.626, -7.779], [-6.007, 1.142, -7.779], [-8.027, -2.317, -5.325], [-2.007, 8.11, -5.325], [-6.02, 1.158, -5.325], [-8.027, 4.634, -5.325], [-2.007, 1.158, -5.325], [-4.013, 4.634, -5.325], [-4.013, -2.317, -5.325], [-6.02, -1.158, -4.506], [-8.027, 2.317, -4.506], [-4.013, 2.317, -4.506], [-6.02, 5.793, -4.506], [-8.027, -4.634, -4.506], [-2.007, 5.793, -4.506], [-2.007, -1.158, -4.506], [-6.02, -1.158, -2.048], [-8.027, 2.317, -2.048], [-4.013, 2.317, -2.048], [-6.02, 5.793, -2.048], [-8.027, -4.634, -2.048], [-2.007, 5.793, -2.048], [-2.007, -1.158, -2.048], [-4.013, 0.0, -1.229], [-6.02, 3.476, -1.229], [-2.007, 3.476, -1.229], [-4.013, 6.951, -1.229], [-6.02, -3.476, -1.229], [-8.027, 0.0, -1.229], [-2.007, 10.427, -1.229], [-4.013, 0.0, 1.229], [-6.02, 3.476, 1.229], [-2.007, 3.476, 1.229], [-4.013, 6.951, 1.229], [-6.02, -3.476, 1.229], [-8.027, 0.0, 1.229], [0.0, 0.0, 1.229], [-2.007, 1.158, 2.048], [-4.013, 4.634, 2.048], [-8.027, -2.317, 2.048], [-2.007, 8.11, 2.048], [-4.013, -2.317, 2.048], [-6.02, 1.158, 2.048], [-8.027, 4.634, 2.048], [-2.007, 1.158, 4.506], [-4.013, 4.634, 4.506], [-8.027, -2.317, 4.506], [-2.007, 8.11, 4.506], [-4.013, -2.317, 4.506], [-6.02, 1.158, 4.506], [-8.027, 4.634, 4.506], [-8.027, -4.634, 5.325], [-2.007, 5.793, 5.325], [-6.02, -1.158, 5.325], [-8.027, 2.317, 5.325], [-2.007, -1.158, 5.325], [-4.013, 2.317, 5.325], [-6.02, 5.793, 5.325], [-2.013, 5.797, 7.775], [-8.023, -4.645, 7.782], [-8.04, 2.335, 7.783], [-6.028, 5.798, 7.792], [-4.035, 2.288, 7.784], [-6.011, -1.16, 7.794], [-2.018, -1.146, 7.79], [-2.019, 3.46, 8.527], [-4.012, 6.964, 8.583], [-8.02, 0.012, 8.565], [-6.033, -3.476, 8.631], [-6.024, 3.472, 8.595], [-10.047, 3.47, 8.635], [-4.015, -0.019, 8.681], [-2.052, 3.521, 10.949], [-4.04, 6.966, 11.025], [-7.95, -0.032, 11.027], [-6.084, -3.523, 11.109], [-6.042, 3.465, 11.048], [-8.045, -6.907, 11.106], [-4.028, -0.021, 11.171], [-1.898, 8.025, 11.94], [-8.109, -2.319, 11.905], [-4.039, 4.649, 11.851], [-8.018, 4.599, 12.012], [-2.018, 1.359, 12.087], [-4.114, -2.46, 12.122], [-6.033, 1.177, 12.04], [-1.978, -1.123, 12.98], [-8.97, -2.114, 14.5], [-3.94, 4.352, 14.537], [-2.852, 7.197, 14.778], [-6.982, 3.957, 14.602], [-6.944, -4.296, 14.779], [-4.985, 1.536, 14.67], [-6.003, -1.376, 14.827], [-7.936, 0.916, 14.753], [-9.862, 3.255, 14.951], [-5.855, 7.017, 14.985], [-2.003, 1.84, 15.024], [-3.156, -0.71, 15.321], [-2.58, 5.512, 17.514], [-8.571, 4.392, 17.687], [-4.548, -0.254, 17.671], [-5.59, 4.958, 17.437], [-8.585, -3.716, 17.504], [-6.577, 2.076, 17.42], [-9.556, 1.453, 17.462], [-7.595, -0.852, 17.488], [-5.605, -3.143, 17.569], [-3.576, 2.645, 17.57], [-4.537, 7.836, 17.64], [-1.52, 0.305, 17.654], [-4.251, 6.11, 20.221], [-8.27, -5.453, 20.262], [-6.284, 0.322, 20.17], [-5.254, 3.226, 20.225], [-3.23, 9.014, 20.265], [-7.274, -2.581, 20.28], [-9.271, -0.275, 20.208], [-7.248, 5.554, 20.23], [-3.252, 0.904, 20.28], [-2.249, 3.797, 20.215], [-8.257, 2.628, 20.219], [-4.254, -1.986, 20.271], [-6.906, 3.8, 22.874], [-2.91, -0.84, 23.003], [-8.946, -2.013, 22.939], [-7.941, 0.899, 22.853], [-5.946, 6.714, 22.879], [-1.898, 2.022, 22.932], [-3.909, 4.375, 22.926], [-9.945, 3.195, 22.908], [-5.939, -1.401, 22.917], [-4.913, 1.465, 22.898], [-2.933, 7.253, 22.923], [-6.946, -4.308, 22.927]]}}, {"contact_face": "(111)", "contact_strains_percent": [-3.4, -3.4], "area_angstrom2": 97.6, "formula": "Ge114In51Sc19", "electron_barrier_eV": 0.6, "hole_barrier_eV": 0.05, "interface_energy_J_per_m2": 0.47, "k_mesh": [4, 4, 1], "largest_force_eV_per_angstrom": 0.072, "relaxation_settled": true, "thickest_mixed_layer_angstrom": 0.4, "contact_atoms": 70, "contact_atoms_over_3.6_angstrom_from_the_semiconductors": 42, "structure_from_the_learned_potential": {"lattice_angstrom": [[-2.007, 10.427, 0.0], [-8.027, -6.951, 0.0], [3.583, 4.469, 42.548]], "species": ["In", "In", "In", "In", "In", "In", "In", "In", "Sc", "Sc", "In", "Sc", "Sc", "Sc", "In", "In", "In", "In", "In", "In", "In", "Sc", "In", "Sc", "Ge", "Ge", "Ge", "Ge", "Ge", "Ge", "Ge", "Ge", "Ge", "Ge", "Ge", "Ge", "Ge", "Ge", "Ge", "Ge", "Ge", "Ge", "Ge", "Ge", "Ge", "Ge", "Ge", "Ge", "Ge", "Ge", "Ge", "Ge", "Ge", "Ge", "Ge", "Ge", "Ge", "Ge", "Ge", "Ge", "Ge", "Ge", "Ge", "Ge", "Ge", "Ge", "Ge", "Ge", "Ge", "Ge", "Ge", "Ge", "Ge", "Ge", "Ge", "Ge", "Ge", "Ge", "Ge", "Ge", "Ge", "Ge", "Ge", "Ge", "Ge", "Ge", "Ge", "Ge", "Ge", "Ge", "Ge", "Ge", "Ge", "Ge", "Ge", "Ge", "Ge", "Ge", "Ge", "Ge", "Ge", "Ge", "Ge", "Ge", "Ge", "Ge", "Ge", "Ge", "Ge", "Ge", "Ge", "Ge", "Ge", "Ge", "Ge", "Ge", "Ge", "Ge", "Ge", "Ge", "Ge", "Ge", "Ge", "Ge", "Ge", "Ge", "Ge", "Ge", "Ge", "Ge", "Ge", "Ge", "Ge", "Ge", "Ge", "Ge", "Sc", "In", "In", "In", "In", "In", "In", "In", "Sc", "Ge", "Ge", "Sc", "Sc", "Sc", "Sc", "In", "In", "In", "In", "In", "In", "In", "In", "In", "In", "In", "In", "Sc", "Sc", "Sc", "In", "In", "In", "In", "In", "In", "In", "In", "In", "Sc", "Sc", "Sc", "In", "In", "In", "In", "In", "In"], "cartesian_positions_angstrom": [[-8.589, -1.026, -17.361], [-6.587, 4.789, -17.298], [-7.606, -6.222, -17.316], [-1.586, 3.031, -17.307], [-7.592, 1.853, -17.304], [-2.604, 0.137, -17.254], [-3.604, 5.418, -17.196], [-5.569, -0.472, -17.209], [-4.583, 2.46, -17.419], [-2.571, 8.259, -17.317], [-3.523, -2.77, -17.004], [-6.599, -3.346, -17.211], [-1.857, 4.786, -14.787], [-7.931, 3.586, -14.768], [-4.848, 4.226, -14.663], [-5.924, 1.378, -14.67], [-0.952, -0.457, -14.651], [-8.993, 0.71, -14.637], [-2.934, 1.92, -14.558], [-6.955, -1.551, -14.528], [-4.862, -3.922, -14.516], [-3.981, -0.935, -14.464], [-7.911, -4.522, -14.489], [-3.948, 7.04, -13.914], [-8.063, 2.345, -12.167], [-1.981, 5.782, -12.106], [-2.036, -1.18, -12.04], [-3.913, 2.303, -11.971], [-6.015, -1.182, -11.961], [-6.043, 5.819, -11.941], [-7.997, -4.595, -11.823], [-6.02, 3.439, -11.209], [-8.036, 0.048, -11.163], [-2.01, 10.412, -11.115], [-4.008, -0.006, -11.104], [-3.97, 6.924, -11.052], [-1.986, 3.525, -11.036], [-6.002, -3.444, -10.966], [-6.02, 3.468, -8.696], [-8.011, 0.018, -8.674], [-2.017, 10.415, -8.64], [-4.007, -0.006, -8.625], [-1.999, 3.493, -8.588], [-3.993, 6.941, -8.584], [-6.018, -3.484, -8.534], [-6.016, 1.167, -7.804], [-8.025, 4.601, -7.793], [-2.001, 1.161, -7.792], [-1.979, 8.113, -7.79], [-4.029, 4.612, -7.79], [-8.024, -2.287, -7.781], [-4.002, -2.316, -7.778], [-8.027, -2.317, -5.325], [-2.007, 8.11, -5.325], [-6.02, 1.158, -5.325], [-8.027, 4.634, -5.325], [-2.007, 1.158, -5.325], [-4.013, 4.634, -5.325], [-4.013, -2.317, -5.325], [-6.02, -1.158, -4.506], [-8.027, 2.317, -4.506], [-4.013, 2.317, -4.506], [-6.02, 5.793, -4.506], [-8.027, -4.634, -4.506], [-2.007, 5.793, -4.506], [-2.007, -1.158, -4.506], [-6.02, -1.158, -2.048], [-8.027, 2.317, -2.048], [-4.013, 2.317, -2.048], [-6.02, 5.793, -2.048], [-8.027, -4.634, -2.048], [-2.007, 5.793, -2.048], [-2.007, -1.158, -2.048], [-4.013, 0.0, -1.229], [-6.02, 3.476, -1.229], [-2.007, 3.476, -1.229], [-4.013, 6.951, -1.229], [-6.02, -3.476, -1.229], [-8.027, 0.0, -1.229], [-2.007, 10.427, -1.229], [-4.013, 0.0, 1.229], [-6.02, 3.476, 1.229], [-2.007, 3.476, 1.229], [-4.013, 6.951, 1.229], [-6.02, -3.476, 1.229], [-8.027, 0.0, 1.229], [0.0, 0.0, 1.229], [-2.007, 1.158, 2.048], [-4.013, 4.634, 2.048], [-8.027, -2.317, 2.048], [-2.007, 8.11, 2.048], [-4.013, -2.317, 2.048], [-6.02, 1.158, 2.048], [-8.027, 4.634, 2.048], [-2.007, 1.158, 4.506], [-4.013, 4.634, 4.506], [-8.027, -2.317, 4.506], [-2.007, 8.11, 4.506], [-4.013, -2.317, 4.506], [-6.02, 1.158, 4.506], [-8.027, 4.634, 4.506], [-8.027, -4.634, 5.325], [-2.007, 5.793, 5.325], [-6.02, -1.158, 5.325], [-8.027, 2.317, 5.325], [-2.007, -1.158, 5.325], [-4.013, 2.317, 5.325], [-6.02, 5.793, 5.325], [-8.018, 2.33, 7.779], [-8.033, -4.627, 7.785], [-2.034, 5.797, 7.784], [-4.019, 2.305, 7.789], [-6.029, 5.781, 7.794], [-2.016, -1.16, 7.798], [-6.01, -1.169, 7.801], [-8.035, 0.01, 8.562], [-2.018, 3.476, 8.593], [-10.03, 3.48, 8.616], [-4.04, 6.955, 8.633], [-6.029, -3.493, 8.643], [-6.014, 3.463, 8.642], [-4.008, -0.002, 8.67], [-8.039, 0.045, 11.014], [-2.053, 3.53, 11.04], [-4.078, 6.908, 11.101], [-5.963, 3.482, 11.12], [-10.013, 3.482, 11.106], [-6.069, -3.501, 11.125], [-3.962, -0.014, 11.179], [-8.073, -2.247, 11.865], [-2.052, 8.114, 11.931], [-6.01, 1.137, 12.001], [-1.924, 1.229, 12.001], [-4.098, -2.355, 12.033], [-8.002, 4.6, 12.042], [-3.998, 4.631, 12.113], [-9.801, 3.551, 14.351], [-8.653, -1.831, 14.472], [-7.696, 1.157, 14.48], [-4.659, 1.77, 14.528], [-2.696, 7.502, 14.539], [-6.732, 4.09, 14.561], [-5.607, 6.914, 14.541], [-1.722, 2.337, 14.567], [-5.53, -1.251, 14.556], [-2.667, -0.521, 14.824], [-6.676, -4.082, 14.875], [-3.701, 4.624, 14.881], [-9.032, -0.053, 17.223], [-7.02, 5.775, 17.254], [-3.007, 1.117, 17.286], [-6.03, 0.56, 17.144], [-2.987, 9.241, 17.177], [-8.046, 2.871, 17.194], [-7.032, -2.342, 17.212], [-3.988, -1.779, 17.213], [-8.036, -5.244, 17.228], [-5.041, 3.426, 17.35], [-1.995, 4.012, 17.36], [-4.008, 6.349, 17.376], [-5.368, -2.93, 19.924], [-9.371, 1.72, 19.897], [-3.338, 2.862, 19.982], [-8.352, -3.505, 19.965], [-4.357, 8.097, 19.926], [-6.364, 2.278, 19.933], [-8.378, 4.602, 19.908], [-2.341, 5.772, 19.96], [-4.363, -0.037, 19.886], [-5.365, 5.177, 19.967], [-7.364, -0.595, 19.906], [-1.342, 0.55, 19.951], [-8.694, -1.77, 22.585], [-2.682, -0.589, 22.587], [-6.7, 4.025, 22.603], [-3.664, 4.607, 22.608], [-5.694, -1.182, 22.575], [-9.696, 3.457, 22.634], [-1.655, 2.283, 22.687], [-5.693, 6.932, 22.584], [-7.693, 1.151, 22.57], [-6.703, -4.088, 22.647], [-2.69, 7.519, 22.572], [-4.676, 1.703, 22.587]]}, "structure_relaxed_in_r2scan": {"lattice_angstrom": [[-2.007, 10.427, 0.0], [-8.027, -6.951, 0.0], [3.571, 4.467, 42.567]], "species": ["In", "In", "In", "In", "In", "In", "In", "In", "Sc", "Sc", "In", "Sc", "Sc", "Sc", "In", "In", "In", "In", "In", "In", "In", "Sc", "In", "Sc", "Ge", "Ge", "Ge", "Ge", "Ge", "Ge", "Ge", "Ge", "Ge", "Ge", "Ge", "Ge", "Ge", "Ge", "Ge", "Ge", "Ge", "Ge", "Ge", "Ge", "Ge", "Ge", "Ge", "Ge", "Ge", "Ge", "Ge", "Ge", "Ge", "Ge", "Ge", "Ge", "Ge", "Ge", "Ge", "Ge", "Ge", "Ge", "Ge", "Ge", "Ge", "Ge", "Ge", "Ge", "Ge", "Ge", "Ge", "Ge", "Ge", "Ge", "Ge", "Ge", "Ge", "Ge", "Ge", "Ge", "Ge", "Ge", "Ge", "Ge", "Ge", "Ge", "Ge", "Ge", "Ge", "Ge", "Ge", "Ge", "Ge", "Ge", "Ge", "Ge", "Ge", "Ge", "Ge", "Ge", "Ge", "Ge", "Ge", "Ge", "Ge", "Ge", "Ge", "Ge", "Ge", "Ge", "Ge", "Ge", "Ge", "Ge", "Ge", "Ge", "Ge", "Ge", "Ge", "Ge", "Ge", "Ge", "Ge", "Ge", "Ge", "Ge", "Ge", "Ge", "Ge", "Ge", "Ge", "Ge", "Ge", "Ge", "Ge", "Ge", "Sc", "In", "In", "In", "In", "In", "In", "In", "Sc", "Ge", "Ge", "Sc", "Sc", "Sc", "Sc", "In", "In", "In", "In", "In", "In", "In", "In", "In", "In", "In", "In", "Sc", "Sc", "Sc", "In", "In", "In", "In", "In", "In", "In", "In", "In", "Sc", "Sc", "Sc", "In", "In", "In", "In", "In", "In"], "cartesian_positions_angstrom": [[-8.585, -1.013, -17.378], [-6.567, 4.795, -17.295], [-7.586, -6.211, -17.299], [-1.573, 3.05, -17.328], [-7.55, 1.864, -17.259], [-2.577, 0.151, -17.257], [-3.602, 5.422, -17.207], [-5.546, -0.44, -17.16], [-4.538, 2.479, -17.464], [-2.55, 8.267, -17.333], [-3.514, -2.75, -17.024], [-6.597, -3.329, -17.22], [-1.851, 4.825, -14.822], [-7.911, 3.614, -14.756], [-4.829, 4.239, -14.618], [-5.853, 1.452, -14.545], [-0.931, -0.423, -14.637], [-8.983, 0.714, -14.643], [-2.879, 1.96, -14.56], [-6.948, -1.536, -14.509], [-4.842, -3.876, -14.488], [-3.952, -0.901, -14.456], [-7.889, -4.478, -14.476], [-3.92, 7.057, -13.874], [-8.07, 2.313, -12.151], [-2.023, 5.742, -12.098], [-2.063, -1.19, -12.016], [-3.983, 2.28, -11.963], [-6.027, -1.178, -11.938], [-6.053, 5.8, -11.91], [-8.026, -4.614, -11.803], [-6.043, 3.423, -11.153], [-8.072, 0.013, -11.151], [-2.02, 10.388, -11.112], [-4.025, -0.012, -11.069], [-3.981, 6.91, -11.025], [-2.028, 3.492, -11.038], [-6.016, -3.46, -10.981], [-6.029, 3.471, -8.657], [-8.026, 0.006, -8.667], [-2.021, 10.416, -8.635], [-4.015, -0.013, -8.593], [-2.013, 3.48, -8.587], [-4.005, 6.943, -8.561], [-6.029, -3.481, -8.544], [-6.027, 1.159, -7.804], [-8.032, 4.609, -7.791], [-2.003, 1.154, -7.788], [-1.984, 8.112, -7.79], [-4.027, 4.611, -7.786], [-8.036, -2.298, -7.784], [-4.014, -2.324, -7.776], [-8.027, -2.317, -5.325], [-2.007, 8.11, -5.325], [-6.02, 1.158, -5.325], [-8.027, 4.634, -5.325], [-2.007, 1.158, -5.325], [-4.013, 4.634, -5.325], [-4.013, -2.317, -5.325], [-6.02, -1.158, -4.506], [-8.027, 2.317, -4.506], [-4.013, 2.317, -4.506], [-6.02, 5.793, -4.506], [-8.027, -4.634, -4.506], [-2.007, 5.793, -4.506], [-2.007, -1.158, -4.506], [-6.02, -1.158, -2.048], [-8.027, 2.317, -2.048], [-4.013, 2.317, -2.048], [-6.02, 5.793, -2.048], [-8.027, -4.634, -2.048], [-2.007, 5.793, -2.048], [-2.007, -1.158, -2.048], [-4.013, 0.0, -1.229], [-6.02, 3.476, -1.229], [-2.007, 3.476, -1.229], [-4.013, 6.951, -1.229], [-6.02, -3.476, -1.229], [-8.027, 0.0, -1.229], [-2.007, 10.427, -1.229], [-4.013, 0.0, 1.229], [-6.02, 3.476, 1.229], [-2.007, 3.476, 1.229], [-4.013, 6.951, 1.229], [-6.02, -3.476, 1.229], [-8.027, 0.0, 1.229], [0.0, 0.0, 1.229], [-2.007, 1.158, 2.048], [-4.013, 4.634, 2.048], [-8.027, -2.317, 2.048], [-2.007, 8.11, 2.048], [-4.013, -2.317, 2.048], [-6.02, 1.158, 2.048], [-8.027, 4.634, 2.048], [-2.007, 1.158, 4.506], [-4.013, 4.634, 4.506], [-8.027, -2.317, 4.506], [-2.007, 8.11, 4.506], [-4.013, -2.317, 4.506], [-6.02, 1.158, 4.506], [-8.027, 4.634, 4.506], [-8.027, -4.634, 5.325], [-2.007, 5.793, 5.325], [-6.02, -1.158, 5.325], [-8.027, 2.317, 5.325], [-2.007, -1.158, 5.325], [-4.013, 2.317, 5.325], [-6.02, 5.793, 5.325], [-8.015, 2.332, 7.78], [-8.033, -4.629, 7.785], [-2.024, 5.795, 7.782], [-4.012, 2.307, 7.791], [-6.029, 5.784, 7.792], [-2.008, -1.164, 7.796], [-6.013, -1.164, 7.802], [-8.033, 0.015, 8.562], [-2.008, 3.474, 8.594], [-10.024, 3.478, 8.601], [-4.028, 6.95, 8.612], [-6.03, -3.491, 8.625], [-6.008, 3.464, 8.627], [-3.999, -0.008, 8.645], [-8.039, 0.039, 11.013], [-2.05, 3.526, 11.045], [-4.055, 6.895, 11.072], [-5.944, 3.497, 11.097], [-10.01, 3.487, 11.1], [-6.047, -3.498, 11.103], [-3.964, -0.013, 11.148], [-8.046, -2.261, 11.845], [-2.044, 8.113, 11.912], [-6.009, 1.139, 11.95], [-1.937, 1.211, 11.981], [-4.056, -2.355, 11.98], [-7.982, 4.604, 12.011], [-3.982, 4.637, 12.139], [-9.805, 3.575, 14.368], [-8.702, -1.798, 14.446], [-7.721, 1.152, 14.472], [-4.674, 1.759, 14.458], [-2.726, 7.491, 14.503], [-6.718, 4.055, 14.502], [-5.611, 6.891, 14.458], [-1.74, 2.374, 14.515], [-5.577, -1.29, 14.517], [-2.677, -0.496, 14.777], [-6.701, -4.115, 14.784], [-3.73, 4.61, 14.931], [-9.074, -0.067, 17.25], [-7.028, 5.766, 17.188], [-2.998, 1.144, 17.293], [-6.032, 0.562, 17.108], [-2.991, 9.248, 17.164], [-8.042, 2.864, 17.193], [-7.032, -2.337, 17.185], [-4.001, -1.761, 17.16], [-8.031, -5.239, 17.228], [-5.043, 3.418, 17.364], [-1.988, 4.009, 17.352], [-4.032, 6.348, 17.373], [-5.358, -2.929, 19.9], [-9.361, 1.71, 19.887], [-3.339, 2.86, 19.979], [-8.349, -3.496, 19.986], [-4.36, 8.1, 19.936], [-6.362, 2.268, 19.949], [-8.371, 4.605, 19.892], [-2.349, 5.757, 19.954], [-4.362, -0.038, 19.865], [-5.374, 5.178, 19.959], [-7.357, -0.606, 19.887], [-1.334, 0.56, 19.937], [-8.685, -1.758, 22.585], [-2.671, -0.585, 22.609], [-6.697, 4.036, 22.614], [-3.644, 4.618, 22.629], [-5.678, -1.169, 22.565], [-9.697, 3.449, 22.597], [-1.641, 2.29, 22.712], [-5.683, 6.936, 22.618], [-7.686, 1.164, 22.573], [-6.69, -4.086, 22.654], [-2.691, 7.512, 22.583], [-4.667, 1.723, 22.577]]}}], "notes_on_the_results": {"notes": ["in 1 of its 2 cells the two crystals have mixed, so the interface isn't abrupt: the barrier there is that of the mixed layer found, and not of the contact's own crystal and face, and the interface energy includes the heat of that reaction, as far as this thin cell and short search let it go", "the search could add or remove atoms at the chemical potentials given, as if from a reservoir, and the interface energy includes what that gained; had the two crystals been their only source, with pure elements left over, the same cells would give 0.60 J/m², or less if those elements reacted in turn"]}, "run_times": ["structure search with the learned potential PET-MAD, 2 runs (184 to 185 atoms): 688 to 1,041 s each on 16 vCPUs (AMD EPYC).", "r²SCAN relaxation in our DFT code, 2 runs (184 to 185 atoms): 110 to 270 s each on 60 vCPUs (AMD EPYC).", "r²SCAN single point in our DFT code (185 atoms): 1,926 s on 60 vCPUs (Intel Xeon).", "r²SCAN single point in our DFT code (184 atoms): 375 s on 60 vCPUs (AMD EPYC)."]}